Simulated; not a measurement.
{"series": "Core levels after a step on α-cristobalite SiO₂(101) with 4.9 single silanols per nm²: first ZnMe₂ binds at O–H and loses Me as CH₄; then H₂O replaces the grafted group's Me with OH, releasing CH₄; and in this step HfL₄ binds at the grafted group's O–H and loses L as HL", "what_changes": "the ligand L", "about": "These values are gathered from the members' own records, and the series may have further members that aren't given here. A pair of members is compared in the methods that have both. The methods disagree on it if two put it in opposite orders, each by more than any stated margin, and it's otherwise too close to tell if one is within that margin. Signs are counted likewise. A percentage is null where the mean size is within the margin. Agreement between methods doesn't show that they're right.", "quantities": [{"quantity": "Hf 4f7/2 binding energy from the clean face's vacuum level, in eV", "methods_and_checks": ["Plane-wave PAW DFT in VASP 6.6.1, as the difference of total energies with and without a core hole, corrected on a surface for the hole's periodic images. Each functional takes the same structure, which r²SCAN+rVV10 in our DFT code relaxed, mostly from a learned potential's proposal. Each element's binding energies are tied to one measured line, so the functionals' agreement on their size shows little, and it's their changes between members that test them. The runs have a frozen core, and on our test molecules r²SCAN's 2p shifts of Al, Si, P and S were on average 6 to 7% larger than all-electron PySCF's, by up to 0.6 eV, and some metals' were off by as large a share or more. A small shift whose initial- and final-state parts nearly cancel can be off by a larger one. A member with unlike atoms of an element gives the sort that its note names. Unless the quantity names an element, that atom can be of another element from one member to the next, as the one that binds comes first. Outside metals each face has its own zero, its vacuum level, so a change of binding energy between faces includes that of their potentials, and spectra wouldn't show it as it stands. Members can differ in their site and coverage, and their own records have the known errors."], "members": [{"member": "Cl", "note": "4f7/2 of Hf in Cl3HHfOZn, bonded to O and 3 Cl, and to O of the surface; its sort is unchecked against measurements", "r²SCAN": 23.27, "HSE06": 23.29, "PBEsol": 22.85}, {"member": "NMe₂", "note": "4f7/2 of Hf in C6H19HfN3OZn, bonded to 3 N and O, and to 2 O of the surface; its sort is unchecked against measurements", "r²SCAN": 21.89, "HSE06": 21.92, "PBEsol": 21.52}], "agreement": {"margin": 0.1, "all methods": {"on_each_member's_sign": {"agree": 2, "disagree": 0}, "on_each_pair's_order": {"agree": 1, "disagree": 0}}, "HSE06 against r²SCAN": {"on_each_member's_sign": {"agree": 2, "disagree": 0}, "on_each_pair's_order": {"agree": 1, "disagree": 0}, "mean_difference": 0.025, "mean_absolute_difference_as_percent_of_the_mean_size": 0.1, "mean_absolute_difference_in_changes_between_members_as_percent_of_their_mean_size": 0.7}, "PBEsol against r²SCAN": {"on_each_member's_sign": {"agree": 2, "disagree": 0}, "on_each_pair's_order": {"agree": 1, "disagree": 0}, "mean_difference": -0.395, "mean_absolute_difference_as_percent_of_the_mean_size": 1.7, "mean_absolute_difference_in_changes_between_members_as_percent_of_their_mean_size": 3.6}}}, {"quantity": "Zn 2p3/2 binding energy from the clean face's vacuum level, in eV", "methods_and_checks": ["Plane-wave PAW DFT in VASP 6.6.1, as the difference of total energies with and without a core hole, corrected on a surface for the hole's periodic images. Each functional takes the same structure, which r²SCAN+rVV10 in our DFT code relaxed, mostly from a learned potential's proposal. Each element's binding energies are tied to one measured line, so the functionals' agreement on their size shows little, and it's their changes between members that test them. The runs have a frozen core, and on our test molecules r²SCAN's 2p shifts of Al, Si, P and S were on average 6 to 7% larger than all-electron PySCF's, by up to 0.6 eV, and some metals' were off by as large a share or more. A small shift whose initial- and final-state parts nearly cancel can be off by a larger one. A member with unlike atoms of an element gives the sort that its note names. Unless the quantity names an element, that atom can be of another element from one member to the next, as the one that binds comes first. Outside metals each face has its own zero, its vacuum level, so a change of binding energy between faces includes that of their potentials, and spectra wouldn't show it as it stands. Members can differ in their site and coverage, and their own records have the known errors."], "members": [{"member": "Cl", "note": "2p3/2 of Zn in Cl3HHfOZn, bonded to O, and to 3 O of the surface; its sort is unchecked against measurements", "r²SCAN": 1028.34, "HSE06": 1028.48, "PBEsol": 1028.17}, {"member": "NMe₂", "note": "2p3/2 of Zn in C6H19HfN3OZn, bonded to N and O, and to 2 O of the surface; its sort is unchecked against measurements", "r²SCAN": 1027.69, "HSE06": 1027.81, "PBEsol": 1027.57}], "agreement": {"margin": 0.1, "all methods": {"on_each_member's_sign": {"agree": 2, "disagree": 0}, "on_each_pair's_order": {"agree": 1, "disagree": 0}}, "HSE06 against r²SCAN": {"on_each_member's_sign": {"agree": 2, "disagree": 0}, "on_each_pair's_order": {"agree": 1, "disagree": 0}, "mean_difference": 0.13, "mean_absolute_difference_as_percent_of_the_mean_size": 0.0, "mean_absolute_difference_in_changes_between_members_as_percent_of_their_mean_size": 3.1}, "PBEsol against r²SCAN": {"on_each_member's_sign": {"agree": 2, "disagree": 0}, "on_each_pair's_order": {"agree": 1, "disagree": 0}, "mean_difference": -0.145, "mean_absolute_difference_as_percent_of_the_mean_size": 0.0, "mean_absolute_difference_in_changes_between_members_as_percent_of_their_mean_size": 7.7}}}, {"quantity": "O 1s binding energy from the clean face's vacuum level, in eV", "methods_and_checks": ["Plane-wave PAW DFT in VASP 6.6.1, as the difference of total energies with and without a core hole, corrected on a surface for the hole's periodic images. Each functional takes the same structure, which r²SCAN+rVV10 in our DFT code relaxed, mostly from a learned potential's proposal. Each element's binding energies are tied to one measured line, so the functionals' agreement on their size shows little, and it's their changes between members that test them. The runs have a frozen core, and on our test molecules r²SCAN's 2p shifts of Al, Si, P and S were on average 6 to 7% larger than all-electron PySCF's, by up to 0.6 eV, and some metals' were off by as large a share or more. A small shift whose initial- and final-state parts nearly cancel can be off by a larger one. A member with unlike atoms of an element gives the sort that its note names. Unless the quantity names an element, that atom can be of another element from one member to the next, as the one that binds comes first. Outside metals each face has its own zero, its vacuum level, so a change of binding energy between faces includes that of their potentials, and spectra wouldn't show it as it stands. Members can differ in their site and coverage, and their own records have the known errors."], "members": [{"member": "Cl", "note": "1s of O in Cl3HHfOZn, bonded to H, Zn and Hf; its sort is unchecked against measurements", "r²SCAN": 538.52, "HSE06": 538.51, "PBEsol": 538.52}, {"member": "NMe₂", "note": "1s of O in C6H19HfN3OZn, bonded to H, Zn and Hf; its sort is unchecked against measurements", "r²SCAN": 536.93, "HSE06": 536.91, "PBEsol": 536.93}], "agreement": {"margin": 0.1, "all methods": {"on_each_member's_sign": {"agree": 2, "disagree": 0}, "on_each_pair's_order": {"agree": 1, "disagree": 0}}, "HSE06 against r²SCAN": {"on_each_member's_sign": {"agree": 2, "disagree": 0}, "on_each_pair's_order": {"agree": 1, "disagree": 0}, "mean_difference": -0.015, "mean_absolute_difference_as_percent_of_the_mean_size": 0.0, "mean_absolute_difference_in_changes_between_members_as_percent_of_their_mean_size": 0.6}, "PBEsol against r²SCAN": {"on_each_member's_sign": {"agree": 2, "disagree": 0}, "on_each_pair's_order": {"agree": 1, "disagree": 0}, "mean_difference": 0.0, "mean_absolute_difference_as_percent_of_the_mean_size": 0.0, "mean_absolute_difference_in_changes_between_members_as_percent_of_their_mean_size": 0.0}}}, {"quantity": "shift from the substrate's own line, of a surface atom that the species has changed, in eV", "methods_and_checks": ["Plane-wave PAW DFT in VASP 6.6.1, as the difference of total energies with and without a core hole, corrected on a surface for the hole's periodic images. Each functional takes the same structure, which r²SCAN+rVV10 in our DFT code relaxed, mostly from a learned potential's proposal. Each element's binding energies are tied to one measured line, so the functionals' agreement on their size shows little, and it's their changes between members that test them. The runs have a frozen core, and on our test molecules r²SCAN's 2p shifts of Al, Si, P and S were on average 6 to 7% larger than all-electron PySCF's, by up to 0.6 eV, and some metals' were off by as large a share or more. A small shift whose initial- and final-state parts nearly cancel can be off by a larger one. A member with unlike atoms of an element gives the sort that its note names. Unless the quantity names an element, that atom can be of another element from one member to the next, as the one that binds comes first. Outside metals each face has its own zero, its vacuum level, so a change of binding energy between faces includes that of their potentials, and spectra wouldn't show it as it stands. Members can differ in their site and coverage, and their own records have the known errors."], "members": [{"member": "Cl", "note": "1s of surface O bonded to Si, and to Zn of the species; its sort is unchecked against measurements", "r²SCAN": -1.64, "HSE06": -1.66, "PBEsol": -1.53}, {"member": "NMe₂", "note": "1s of surface O bonded to Si, and to Zn of the species; its sort is unchecked against measurements", "r²SCAN": -1.4, "HSE06": -1.4, "PBEsol": -1.28}], "agreement": {"margin": 0.1, "all methods": {"on_each_member's_sign": {"agree": 2, "disagree": 0}, "on_each_pair's_order": {"agree": 1, "disagree": 0}}, "HSE06 against r²SCAN": {"on_each_member's_sign": {"agree": 2, "disagree": 0}, "on_each_pair's_order": {"agree": 1, "disagree": 0}, "mean_difference": -0.01, "mean_absolute_difference_as_percent_of_the_mean_size": 0.7, "mean_absolute_difference_in_changes_between_members_as_percent_of_their_mean_size": 8.3}, "PBEsol against r²SCAN": {"on_each_member's_sign": {"agree": 2, "disagree": 0}, "on_each_pair's_order": {"agree": 1, "disagree": 0}, "mean_difference": 0.115, "mean_absolute_difference_as_percent_of_the_mean_size": 7.6, "mean_absolute_difference_in_changes_between_members_as_percent_of_their_mean_size": 4.2}}}]}